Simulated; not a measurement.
{"formula": "Ca2BiO2(AsO4)", "space_group": "Cmc2_1", "property": "point defect", "of": {"defect": "Pb on Bi's site"}, "method": {"name": "r²SCAN supercell at one k-point, searched from several starting structures in PBEsol, relaxed in VASP, given its energies by single points in our DFT code, corrected for its size, and set against HSE06's band edges", "program": "VASP 6.6.1 for the supercells' structures, with our DFT code for their energies, our DFT code for the band edges and the permittivity, and pydefect 0.10.1 for the correction", "known_error": "Twenty-four acceptors' levels were 0.26 eV from measured ones on average, and mostly too deep, and localised holes were up to 0.8 eV too deep; formation energies were 0.5 eV off for Schottky and Frenkel pairs, nearly all in halides, and a like calculation of neutral oxygen vacancies was 0.8 eV off. All those tests but the oxygen vacancies' had VASP's energies for the supercells, and not our DFT code's. The cells weren't relaxed again in our DFT code, which would usually change the energies only slightly."}, "notes": ["Charges from +1 to −1 were calculated, in a supercell of 80 atoms whose images lie 10.5 Å apart. There, at one mean-value k-point, away from Γ, VASP relaxed nine defect structures with PBEsol, and then, with r²SCAN, the best at each charge that the defect held. A relaxation stops, often at its first step in the second functional, once it is predicted to gain under 4 meV more in the first or 8 meV in the second, and that gain is counted. One that runs out of steps may have up to 50 meV left. The size correction (after Kumagai and Oba) uses a static permittivity of 9.8 to 14.9 by axis.", "Spin–orbit coupling is left out, and could move a level in the 6p shell of Pb by half an eV or more, though hardly one in its 6s shell.", "Only the nearest neighbours are listed, so longer bonds may be left out. In such a compound of Bi, HSE06's gap may be too wide as well as too narrow, and the levels' depths err with it. The edges' error also passes into the formation energies of charged states, and of those with a shallow or localised carrier.", "The remaining notes are on the crystal's structure and ground state.", "With spin–orbit coupling a gap in r²SCAN is usually too narrow, so it needn't be nearer the real one than the gap without."], "caution": "Some of these results are doubtful; see the notes after them.", "structure": {"cell": {"a": 8.872, "b": 11.927, "c": 5.553}, "sites": [["Ca", "8b", 0.1973, 0.1061, 0], ["Bi", "4a", 0, 0.4099, 0.0096], ["As", "4a", 0, 0.1821, 0.4561], ["O", "4a", 0, 0.0522, 0.3276], ["O", "4a", 0, 0.1823, 0.7599], ["O", "8b", 0.1523, 0.4977, 0.7498], ["O", "8b", 0.1566, 0.2447, 0.344]], "relaxed_in": "r²SCAN", "starting_structure": "a measured one from the Crystallography Open Database"}, "values": {"host_band_gap_eV": 4.53, "stable_charges": [1, 0, -1], "transition_levels": [{"charges": "+1/0", "above_valence_band_eV": null, "below_conduction_band_eV": null}, {"charges": "0/-1", "above_valence_band_eV": 1.66, "below_conduction_band_eV": 2.87, "kind": "hole localised at the defect"}], "formation_energy_with_fermi_level_at_valence_band_top_eV": {"+1": -0.06, "0": 0.57, "-1": 2.23}, "formation_energy_with_fermi_level_in_mid_gap_eV": -0.04, "growth_for_these_energies": {"favours_the_defect": "most", "chemical_potentials_from_elements_at_0_K_eV": {"Pb": -1.4, "Bi": -1.95}, "in_equilibrium_with": ["O₂ gas at 1000 K and 1 bar", "solid Ca₃(AsO₄)₂ from the Materials Project", "solid PbO from the Materials Project", "solid Ca₂PbO₄ from the Materials Project"]}, "unpaired_electrons": {"+1": 0, "0": 1, "-1": 0}}, "ground_state": {"method": "r²SCAN", "program": "our DFT code", "energy_above_hull_meV_per_atom": 0, "magnetic_order": "none"}, "notes_on_the_results": {"notes": ["Aligned by the mean electrostatic potential, HSE06's valence-band top lies 0.47 eV below r²SCAN's, and its conduction-band bottom 0.28 eV above r²SCAN's, whose gap is 3.78 eV with the supercell's settings. These values leave out spin–orbit coupling, which narrows the ground state's gap by 0.35 eV. Unless it is said below, a deep level stays put while those edges move, so its depth changes by that edge's shift.", "The formation energies and levels are from single points in our DFT code with r²SCAN, at the same k-point, on the structures that VASP relaxed: the perfect cell's and the defect's at charges of +1, 0 and −1, and also as the trapped hole distorts it. The elements' energies are our DFT code's too, as the chemical potentials are. The structures, the spins, the orbitals that decide which states count and the relaxation that follows a capture are VASP's. So are r²SCAN's own gap and band edges above, and the energy by which the perfect crystal traps a carrier, which therefore compares only roughly with the energies here.", "The level (+1/0) isn't settled, since if the localised hole comes out too deep, it comes out too near the valence band. The crossing (+1/−1) doesn't depend on that, and lies 1.14 eV above the valence-band top. At the level (0/−1) the hole is localised on a single Pb (one with 4 O neighbours). Its energy is taken from the orbital that it empties, in the distorted cell with that orbital filled, since r²SCAN would spread it out, and moves with the valence-band top from r²SCAN to HSE06. In our tests holes that spread this far over their neighbours came out 0.2 to 0.3 eV too deep in a cell of the usual size.", "At a charge of −1, it has 4 O at 2.33 to 2.37 Å, where Bi had 4 O at 2.20 to 2.24 Å. At a charge of +1, it has 5 O at 2.13 to 2.37 Å, where Bi had 4 O at 2.20 to 2.24 Å. At a charge of 0 the defect has the localised hole. 36% of its orbital is on one Pb, with 46% in all on four O nearby. The Pb's 4 bonds to O, of 2.33 to 2.37 Å, shorten by 0.11 Å.", "The following capture's numbers are only for information, and aren't settled, since the carrier is loosely trapped, and in GaN such a one's emission came out 0.8 eV too low. At a charge of 0 the defect can capture an electron from the conduction-band bottom, which frees 2.87 eV. The atoms then move, by 2.5 amu^½ Å in mass-weighted distance, and give 0.89 eV to phonons, so the emission peaks at 1.98 eV. Of that relaxation, 0.34 eV is the correction for the cell's size, mostly for the ions' polarisation beyond it. The motion and its forces are only those within the cell. By the forces that set off that motion, the phonons' mean energy is 56 meV, and so the Huang–Rhys factor is 16. That makes the band 0.53 eV wide at half its height in the cold, and 0.59 eV at 300 K. The two states' parabolas cross 1.1 eV up, which is the classical barrier to capture without light. Any error in HSE06's gap passes into these energies.", "By this method a hole also traps itself in the perfect crystal, by 0.53 eV, so no more than the rest of its depth binds it to the defect.", "These numbers aren't settled, and are only for information. Counted from the valence-band top, the runs put the level (+1/0) at 0.63 eV.", "O₂ is taken as no richer than at 1000 K and 1 bar, and all else is at 0 K. With the Fermi level less than 0.06 eV above the valence-band top, or less than 2.30 eV below the conduction-band bottom, its energy is below zero, so it would form until it had pushed the Fermi level back.", "The remaining notes are on the crystal's structure and ground state.", "Without spin–orbit coupling, a wide gap in r²SCAN of an oxide of Bi is typically within about 10% of the measured edge of absorption."]}, "run_times": {"this_property": ["Our DFT code, r²SCAN single point, 6 runs: from 14 s (20 atoms, 36 k-points) to 52 s (80 atoms, 1 k-point, spin-polarised) on 4 vCPUs, summing to 2.9 min.", "Our DFT code, HSE06 single point with band energies (20 atoms, 36 k-points, bands at 2 k-points): 82 s on 16 vCPUs (AMD EPYC).", "Our DFT code, r²SCAN single point with band energies, 2 runs (20 atoms, 64 k-points): 23 s (bands at 4 k-points) and 24 s (bands at 14 k-points) on 4 vCPUs.", "Our DFT code, r²SCAN DFPT Γ-point phonons, permittivity and Born charges with their ground state (20 atoms, 36 k-points, further k-points of its own for the field's response): 98 s on 4 vCPUs (AMD EPYC 9R45).", "pydefect, finite-size charge corrections, 16 runs: 2 to 5 s each on 4 vCPUs, summing to 48 s.", "Its runs, timed or not, include those on the perfect crystal, and any on an element, but not those behind its hull of competing phases."]}}